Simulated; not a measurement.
{"formula": "DyHg3", "space_group": "P6_3/mmc", "property": "relaxed structure and formation energy", "method": {"name": "r²SCAN", "program": "our DFT code", "known_error": "On compounds of trivalent lanthanides with 4f in the core in our tests, it missed measured volumes by 1.5% and five formation enthalpies by 0.1 eV per atom on average. Its competing phases and elements may have used one too. Put on one zero, their energies agreed within 0.13 meV per atom in nine of ten, but about one magnetic run in fifty ended in another state."}, "notes": ["A learned potential took the relaxation's first steps, and DFT finished it. No distortion of lower symmetry was looked for, except any that an order of spins or orbitals brings, so the crystal may be unstable against one.", "The values with spin–orbit coupling rest on a further run, with no atom moved. All the others leave it out. In our tests on six compounds, our DFT code and VASP differed by 0.01 eV per atom on average in the coupling's effect on the formation energy. The coupling's change in the states at the Fermi level is from a coarse mesh of k-points, which in our tests left it up to 0.06 per eV per atom off.", "The hull is built from a list of measured and predicted phases of these elements, in the same method. Most of those were relaxed by a learned potential and then loosely by DFT, which in a few left the potential's cell as it was.", "The states at the Fermi level are averaged over about 0.1 eV.", "Dy is calculated as trivalent, with its 4f electrons held in the core, so their moment and levels are left out. Its PAW file is pslibrary's, regenerated with an added f projector that was set by agreement with VASP.", "Holding 4f in the core leaves false steps in formation energy from one lanthanide to the next. The energy above the hull mostly cancels these steps. A frozen 4f shell overstates the lanthanides' contraction. In our r²SCAN tests against measured cells, insulators' volumes were typically 2% too large with Pr or Nd and 1 to 2% too small with Dy to Tm, against 0.5% too large with Y, La or Lu.", "Its values with spin–orbit coupling are our DFT code's without it, plus the changes that VASP finds in r²SCAN, since our DFT code can't add it with our PAW files that hold 4f electrons in the core."], "values": {"formation_energy_eV_per_atom": -0.429, "energy_above_hull_meV_per_atom": 0, "band_gap_eV": 0.0, "states_at_fermi_level_per_eV_per_atom": 0.45, "unenhanced_sommerfeld_coefficient_mJ_per_K2_per_mol_of_atoms": 1.06, "density_g_per_cm3": 13.7, "volume_Å3_per_atom": 23.16, "magnetic_order_without_4f_moments": "none", "formation_energy_with_spin_orbit_eV_per_atom": -0.452, "band_gap_with_spin_orbit_eV": 0.0, "states_at_fermi_level_with_spin_orbit_per_eV_per_atom": 0.49, "dimensions_of_bonding": 3, "is_polar": false, "nearest_neighbours_Å": {"Hg–Hg": 3.11, "Dy–Hg": 3.12}, "neighbours": {"Dy": "12 Hg (6 at 3.12 and 6 at 3.29 Å) [anticuboctahedron]", "Hg": "8 Hg (4 at 3.11, 2 at 3.28 and 2 at 3.31 Å) and 4 Dy (2 at 3.12 and 2 at 3.29 Å) [anticuboctahedron]"}, "lowest_mixture_of_other_formulas": [{"formula": "DyHg5", "space_group": "Cmmm", "share_of_atoms": 0.5, "formation_energy_eV_per_atom": -0.271, "structure_is_from": "Alexandria"}, {"formula": "DyHg2", "space_group": "P6/mmm", "share_of_atoms": 0.5, "formation_energy_eV_per_atom": -0.493, "structure_is_from": "the Materials Project"}], "energy_above_that_mixture_meV_per_atom": -47}, "structure": {"cell": {"a": 6.589, "c": 4.928}, "sites": [["Dy", "2c", "1/3", "2/3", 0.25], ["Hg", "6h", 0.8339, 0.6678, 0.25]], "relaxed_in": "r²SCAN", "before_relaxation": {"source": "a calculated one from the Materials Project", "space_group": "P6_3/mmc", "cell": {"a": 6.603, "c": 4.944}, "sites": [["Dy", "2c", "1/3", "2/3", 0.25], ["Hg", "6h", 0.8341, 0.6682, 0.25]]}}, "notes_on_the_results": {"notes": ["The formation energy is relative to hcp Dy (taken without spin, though weak 5d moments would lower it by about 20 meV per atom) and solid Hg.", "Another structure of this formula, one built by analogy with a form of DyCd₃, in space group Cmcm, lies 6 meV per atom above the crystal.", "The relaxed crystal is itself among the listed phases, one from the Materials Project, and the Materials Project or the COD lists a sample in its space group.", "No lower state came from starting with parallel or opposed spins."]}, "run_times": {"relaxation_and_ground_state": ["The learned potential PET-OMat, first guess at the structure, which DFT may not use (8 atoms): 12 s on 4 vCPUs (Intel Xeon).", "Our DFT code, r²SCAN single point, 12 runs: from 7 s (8 atoms, 80 k-points, spin-polarised) to 56 s (16 atoms, 144 k-points, spin-polarised, light settings) on 4 vCPUs, summing to 3.4 min.", "Our DFT code, r²SCAN single point (8 atoms, 640 k-points): 3 s on one H100 GPU.", "Our DFT code, r²SCAN relaxation, 2 runs (8 atoms): 11 s (288 k-points, 5 steps) and 17 s (640 k-points, 4 steps) on 4 vCPUs (AMD EPYC 9R45).", "Our DFT code, r²SCAN single point with band energies (8 atoms, 288 k-points, bands at 116 k-points): 42 s on 4 vCPUs (Intel Xeon Platinum 8259CL)."]}}